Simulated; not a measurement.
{"formula": "MnV4O12", "space_group": "C2", "property": "Bader charges", "method": {"name": "r²SCAN+U (U = 1.7 eV on Mn and 1 eV on V), with Bader's analysis of the density", "program": "our DFT code", "known_error": "In our tests on over 100 crystals, our DFT code's and VASP's mean charges of an element differed by 0.01 e in the median, and by about 0.3 e at most, in perchlorates, where our DFT code's match a calculation with all the electrons."}, "notes": ["Sites are numbered by element in the order of the structure's list, and are given only where an element's atoms differ by 0.05 e or more.", "A Bader charge is not an oxidation state: in a salt it's usually smaller, and in an alloy it also counts how the atoms share the space.", "Our own script averages the atoms' charges, and gives any maximum of the density on a bond between two like atoms of a non-metal or metalloid to those atoms.", "The remaining notes are on the crystal's structure and ground state.", "In our tests on oxides, the gap in r²SCAN with a U missed measured ones by 0.5 eV on average, and was about as often too wide as too narrow.", "r²SCAN+U can choose the wrong magnetic order, or give one to a crystal that really has none."], "values": {"mean_charges_e": {"Mn": 2.11, "V": 2.31, "O": -0.95}, "charges_of_unlike_sites_e": {"O1": -0.94, "O2": -0.9, "O3": -1.02, "O4": -1.0, "O5": -1.03, "O6": -0.79}, "mean_basin_volumes_Å3": {"Mn": 6.6, "V": 7.4, "O": 15.9}}, "structure": {"cell": {"a": 9.809, "b": 8.482, "c": 5.883, "beta": 109.69}, "sites": [["Mn", "2a", 0, 0.0056, 0], ["V", "4c", 0.1993, 0.6686, 0.983], ["V", "4c", 0.2201, 0.4902, 0.5095], ["O", "4c", 0.0997, 0.0054, 0.3308], ["O", "4c", 0.1208, 0.1702, 0.9538], ["O", "4c", 0.1307, 0.5763, 0.7022], ["O", "4c", 0.1318, 0.8544, 0.9602], ["O", "4c", 0.156, 0.5621, 0.2002], ["O", "4c", 0.1826, 0.3075, 0.4928]], "relaxed_in": "r²SCAN+U (U = 1.7 eV on Mn and 1 eV on V)", "starting_structure": "a calculated one from the Materials Project"}, "ground_state": {"method": "r²SCAN+U", "program": "our DFT code", "energy_above_hull_meV_per_atom": 66, "magnetic_order": "antiferromagnetic"}, "run_times": {"this_property": ["Our DFT code, r²SCAN+U single point with Bader charges (34 atoms, 90 k-points, spin-polarised): 1.8 min on 16 vCPUs (AMD EPYC)."]}}